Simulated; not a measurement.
{"formula": "InZrS2", "space_group": "R3m", "property": "Bader charges", "method": {"name": "r²SCAN, with Bader's analysis of the density", "program": "our DFT code", "known_error": "In our tests on over 100 crystals, our DFT code's and VASP's mean charges of an element differed by 0.01 e in the median, and by about 0.3 e at most, in perchlorates, where our DFT code's match a calculation with all the electrons."}, "notes": ["A Bader charge is not an oxidation state: in a salt it's usually smaller, and in an alloy it also counts how the atoms share the space.", "Our own script averages the atoms' charges, and gives any maximum of the density on a bond between two like atoms of a non-metal or metalloid to those atoms.", "Electrons between the atoms, as in an electride, count as an atom's unless the density has a maximum there."], "caution": "The crystal's structure or ground state is in some doubt; see the notes after the results.", "structure": {"cell": {"a": 3.595, "c": 25.188}, "sites": [["In", "3a", 0, 0, 0], ["Zr", "3a", 0, 0, 0.1633], ["S", "3a", 0, 0, 0.5571], ["S", "3a", 0, 0, 0.769]], "relaxed_in": "r²SCAN", "starting_structure": "a calculated one from the Alexandria database"}, "values": {"mean_charges_e": {"In": 0.43, "Zr": 2.04, "S": -1.24}, "mean_basin_volumes_Å3": {"In": 29.4, "Zr": 12.6, "S": 26.0}}, "ground_state": {"method": "r²SCAN", "program": "our DFT code", "energy_above_hull_meV_per_atom": 46, "magnetic_order": "none"}, "notes_on_the_results": {"notes": ["The remaining notes are on the crystal's structure and ground state.", "Another structure of this formula, one from Alexandria in space group P-3m1, lies 9 meV per atom below the crystal."]}, "run_times": {"this_property": ["Our DFT code, r²SCAN single point with Bader charges (4 atoms, 2,700 k-points): 39 s on 4 vCPUs (Intel Xeon)."]}}